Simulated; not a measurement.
{"formula": "Rh2MnSn", "space_group": "Fm-3m", "property": "relaxed structure and ground state", "method": {"name": "r²SCAN", "program": "ABINIT 10.8.3", "in_general": "The crystal is relaxed with density functional theory in ABINIT, a plane-wave PAW code, using r²SCAN, a meta-GGA functional, with spin. DFT starts from a learned potential's guess (PET-MAD or PET-OMat) where that lies near the starting structure, and from the starting structure too where the guess goes far. A few collinear magnetic orders are tried wherever a moment survives, and the relaxation keeps the starting symmetry unless such an order lowers it. All this is at 0 K, for perfectly ordered crystals, without zero-point energy, spin–orbit coupling, a Hubbard U or long-range dispersion forces. ABINIT's PAW files are the JTH set, which was made with PBE.", "caveats": ["Grey tin, the reference for Sn, really lies about 0.02 eV per atom below white tin, the metal (Mehl et al., arXiv:2010.07168), and r²SCAN makes that 0.13. So a metal's formation energy can be about 0.1 eV too high for each Sn atom, as our fit to measured intermetallics also finds, with a wide scatter. That changes its energy above competing phases only as far as elemental Sn is one of those competing phases.", "In our tests r²SCAN made most magnetic metals' net moments too large, a few by over half. A weak moment can be several times too large, and even a large one may not be real."]}, "notes": ["Grey tin, the reference for Sn, really lies about 0.02 eV per atom below white tin, the metal (Mehl et al., arXiv:2010.07168), and r²SCAN makes that 0.13. So a metal's formation energy can be about 0.1 eV too high for each Sn atom, as our fit to measured intermetallics also finds, with a wide scatter. That changes its energy above competing phases only as far as elemental Sn is one of those competing phases.", "In our tests r²SCAN made most magnetic metals' net moments too large, a few by over half. A weak moment can be several times too large, and even a large one may not be real."], "values": {"volume_Å3_per_atom": 15.32, "density_g_per_cm3": 10.28, "formation_energy_eV_per_atom": -0.595, "band_gap_eV": 0.0, "magnetic_order": "ferromagnetic", "net_spin_moment_μB_per_formula_unit": 5.03, "largest_atomic_spin_moment_μB": 4.01}, "structure": {"cell": {"a": 6.258}, "sites": [["Rh", "8c", 0.25, 0.25, 0.25], ["Mn", "4a", 0, 0, 0], ["Sn", "4b", 0.5, 0.5, 0.5]], "relaxed_in": "r²SCAN", "starting_structure": "a measured one from the Crystallography Open Database", "before_relaxation": {"space_group": "Fm-3m", "cell": {"a": 6.242}, "sites": [["Rh", "8c", 0.25, 0.25, 0.25], ["Mn", "4a", 0, 0, 0], ["Sn", "4b", 0.5, 0.5, 0.5]]}}, "measured": ["Measured at an unlisted temperature: a = 6.242 Å (Suits, Solid State Communications 18, 423, 1976; COD 1539535). The relaxed volume is 0.8% larger."], "notes_on_the_results": {"notes": ["Relaxed Rh₂MnSn: space group Fm-3m, 4 atoms in the primitive cell, 15.32 Å³ per atom, 10.28 g/cm³", "Neighbours: Rh has 4 Mn at 2.71 Å, 4 Sn at 2.71 Å and 6 Rh at 3.13 Å. Mn has 8 Rh at 2.71 Å and 6 Sn at 3.13 Å. Sn has 8 Rh at 2.71 Å and 6 Mn at 3.13 Å.", "Formation energy: −0.595 eV per atom, from fcc Rh (space group Fm-3m), antiferromagnetic δ-Mn (space group Im-3m, lower in r²SCAN than its usual form) and grey Sn (space group Fd-3m).", "Magnetism: ferromagnetic, with a net moment of 5.03 μB per formula unit (μ₀M = 0.956 T). The moments within atomic spheres, whose radii are about 0.4 of each atom's shortest bond and so grow with it, are Rh 0.52, Mn 4.01 μB.", "This is the lowest state found from six collinear starts. On the structure relaxed from parallel spins, rougher runs with fewer k-points give the states these energies in meV per Mn, by the share of Mn–Mn pairs that are opposed: parallel, 0; 1/4 at 4.43 Å and half at 6.26 Å, +89; 2/3 at 4.43 Å and none at 6.26 Å, +111; half at 4.43 Å and all at 6.26 Å, +117. With each relaxed and with the full k-points, the best other state lies 63 meV per Mn higher. The list leaves out further states, from +119 up.", "Band gap (r²SCAN): none, so it is a metal. The density of states at the Fermi level, averaged over about 0.1 eV, is 0.28 per eV per atom. Its spin polarisation is 66%, in favour of the majority spin."]}, "run_times": {"this_calculation": ["ABINIT, r²SCAN single point, 10 runs (spin-polarised): from 86 s (4 atoms, 4×4×4 k-mesh, light settings) to 74 min (16 atoms, 128 k-points, light settings) on 16 vCPUs, summing to 2.7 h.", "The learned potential PET-OMat, finite-difference Hessian to precondition DFT's relaxation, 4 runs: from 9 s (4 atoms) to 13 s (8 atoms) on 4 vCPUs (AMD EPYC), summing to 42 s.", "ABINIT, r²SCAN relaxation, 4 runs (spin-polarised): from 3.3 min (4 atoms, 7×7×7 k-mesh, 2 steps) to 76 min (8 atoms, 150 k-points, 2 steps) on 16 vCPUs (AMD EPYC), summing to 1.7 h.", "ABINIT, r²SCAN single point with band energies (4 atoms, 12×12×12 k-mesh, bands at 72 k-points, spin-polarised): 6.3 min on 16 vCPUs (Intel Xeon).", "Together these used 72 vCPU-hours."]}}